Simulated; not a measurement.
{"formula": "CuInSe2", "space_group": "I-42m", "property": "second-order optical susceptibility", "method": {"name": "r²SCAN perturbation theory to third order, for the electrons at low frequency with the ions held, on the structure from r²SCAN+rVV10", "program": "The DFT code, with our own scripts for the figures over directions", "known_error": "In our tests on CdTe, ZnGeP₂, GaAs and ZnO, whose gaps in r²SCAN are under 1.5 eV, the largest entries were 1.2, 1.2, 1.35 and 3.2 times those measured with infrared light (ZnO's by Zu et al., arXiv:2304.14532), and a smaller entry was far rougher."}, "notes": ["The response has local fields but no excitons, and keeps r²SCAN's own gap, which is about 1.4 eV on its k-mesh, though a mesh can miss the band edges.", "d is half of χ⁽²⁾, in Voigt's notation with x, y and z along a, b and c. Symmetry, and Kleinman's at low frequency, gives the entries that aren't listed, and all change sign in the inverted crystal.", "A powder's d is Kurtz and Perry's root mean square over orientations, which ignores phase matching. The largest d is a size, without its sign.", "Miller's ratio is the powder's d over the cube of the mean linear susceptibility.", "Copper's filled 3d levels lie too high in r²SCAN, which often makes the gap far too narrow, so the electrons' response may be several times too large.", "The remaining notes are on the crystal's structure and ground state.", "r²SCAN+rVV10 puts Cu's and Ag's filled d levels too high, so such a compound's gap is typically 0.6 to 1.1 eV too narrow, and can close."], "structure": {"cell": {"a": 5.754, "c": 12.373}, "sites": [["Cu", "4e", 0, 0, 0.1001], ["In", "4d", 0, 0.5, 0.25], ["Se", "8i", 0.2231, 0.2231, 0.3831]], "relaxed_in": "r²SCAN+rVV10", "starting_structure": "a calculated one from the Open Quantum Materials Database"}, "values": {"powder_d_pm_per_V": 24.2, "largest_d_with_pump_and_harmonic_polarised_alike_pm_per_V": 33.1, "light_polarised_for_that_d": "at θ = 55° from z and φ = 45° from x", "d_pm_per_V": {"d14": -28.7}, "refractive_indices_for_light_polarised": {"across c": 2.628, "along c": 2.649}, "miller_ratio_pm_per_V": 0.115}, "measured": ["Measured on CuInSe2 (chalcopyrite, I-42d): refractive index 2.937 (single crystal, at 1378 nm, in the basal plane, 300 K, spectroscopic ellipsometry).", "Measured on CuInSe2 (I-42d): refractive index 2.95 (at 1378 nm, along c, spectroscopic ellipsometry)."], "ground_state": {"method": "r²SCAN+rVV10", "program": "dft", "energy_above_hull_meV_per_atom": 92, "magnetic_order": "none"}, "notes_on_the_results": {"notes": ["The remaining notes are on the crystal's structure and ground state.", "The crystal lies 92 meV per atom above another structure of this formula, a measured one (COD 1563481) in space group I-42d."]}, "run_times": {"this_property": ["r²SCAN DFPT Raman tensors and χ⁽²⁾ with their ground state (8 atoms, 4×4×4 k-mesh, 6×6×6 k-mesh for the density and further k-points of its own for the field's response): 1.9 min on 16 vCPUs (AMD EPYC)."]}}